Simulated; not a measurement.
{"title": "Electromigration: the electrons' wind on dissolved Hf as it jumps into a vacancy of Ag", "method": "Plane-wave PAW DFT, at 570 eV with a Fermi–Dirac smearing of 0.1 eV and no spin–orbit coupling, in a cell of 64 sites at the cold lattice. r²SCAN relaxed this named jump's ends, from shaken starts, and its path, by a nudged elastic band of five images, and searched its start and top for lower electronic states. Other routes through the crystal weren't searched here. On a spline through that band, and with no further relaxation, 11 images (half of them by symmetry) gave self-consistent Hamiltonians on 5×5×5 k-points, which the program projected on s, p and d orbitals on 2×2×2. The highest energy is that of a parabola through the top three. The wind is from our own script, and not from that program. It sets each Hamiltonian into the infinite crystal, solves for the scattered waves at the Fermi level (broadened by 0.06 eV) to all orders, fills them as a current would with one relaxation time for all, and sums their work on the atom and its yielding neighbours. Between images it interpolates the Hamiltonians by a cubic, and takes more points of that wherever the force peaks. PBEsol, RPBE and LAK take the same path, scaled to each one's own volume of the crystal, and start from the same spin state. This is a jump in the bulk, whereas atoms in a thin line mostly move along its boundaries and faces. LAK's energies aren't given.", "our tests": "From cells of 64 sites to ones of 108 or 125, r²SCAN's K changed by 1 to 11% for the own atoms of Al, Cu and Mo, by 9 µΩ·cm (over half of a value near zero) for Rh's, and by 40% for Ni in NiAl. From about 100 sites to twice as many, it changed by 7% for that jump and by 4% for one of Al in CuAl2. Twice as many images changed it by 2% or less for Mn in Cu and Nb in Al3Nb, by 3 and 12 µΩ·cm (17% and nearly all, of values near zero) for Ir in IrAl and Rh in RhSi, and by 6 to 48% for Co in Cu, Rh, Ir, W and Co2Si, whose electronic state seems to switch on the way. A band of 11 images changed it by at most 5% in five crooked jumps, and twice the broadening raised Mo's by 11%. On unrelaxed jumps in PBEsol, a rough second route through the program's own linear response gave the force at the top within about 15% in Cu and Al and 35% in Mo. The single relaxation time is untested, and matters most where electrons and holes nearly cancel.", "lab check": "This method missed its lab check. Against 14 firmly measured effective charges times resistivities, nearly all in noble or simple metals, the main method had the wrong sign in 1 (sodium, whose cold cell distorted), and erred by a factor of 1.7 on average, with a wrong sign counted as tenfold. Against 14 less certain ones it had the wrong sign in 4, and the factor was 3.3. In transition metals its sign was wrong in 3 of 4. Most measurements include the direct force, and laboratories differ severalfold. We found none for Ru, Mo, Rh, Ir, W or a compound.", "host": {"formula": "Ag", "structure": "fcc", "space group": "Fm-3m (225)", "a, b and c in r²SCAN, Å": [4.105, 4.105, 4.105]}, "jump": {"sites": "from the Ag site to another", "length, Å": 2.9, "in units of a, b and c": [0.0, 0.5, 0.5]}, "result": {"about": "K is the current's work over the whole jump, divided by the jump's length, the charge e and the current density. It's negative where the atom is pushed along the electrons' flow, towards the anode, and K over the metal's resistivity is the wind's part of this jump's effective charge Z*. The field's direct force isn't in it. An element's measured Z* combines all the jumps that carry it through the crystal, and a solute's also has the flow of vacancies around it.", "the wind's coefficient K, in µΩ·cm, for a current along the jump": {"r²SCAN": -490, "PBEsol": -439, "RPBE": -513, "LAK": -589}, "K with the Fermi level 0.05 eV lower and higher, in r²SCAN": [-461, -521], "direction": "As calculated, with the current along the jump, the wind pushes it along the electrons' flow in each method, and their range is 30% of their mean.", "the size of its mean force at 10 MA/cm², in r²SCAN, eV/µm": 0.49, "the highest energy over the start, with no current, eV": {"r²SCAN": 0.66, "PBEsol": 0.72, "RPBE": 0.66}, "rates": {"about": "The common logarithm of (kT/h) exp(−E/kT), per second, for this jump once the vacancy is there, with the highest energy as E. The prefactor is assumed, so it may be a power of ten or two off. In our tests, larger cells changed such barriers by up to 7%, or by up to about 2.5 powers of ten at 105 °C.", "105 °C": {"r²SCAN": 4.1, "PBEsol": 3.3, "RPBE": 4.1}, "400 °C": {"r²SCAN": 8.2, "PBEsol": 7.8, "RPBE": 8.2}}}, "along the path, in r²SCAN": {"the atom's progress along the jump at each image, Å": [0.09, 0.27, 0.51, 0.82, 1.14, 1.45, 1.76, 2.09, 2.39, 2.63, 2.81], "energy at each image, eV": [0.0, 0.05, 0.19, 0.4, 0.59, 0.66, 0.59, 0.4, 0.19, 0.05, 0.0], "K in each stretch between images, µΩ·cm": [-665, -608, -527, -464, -427, -429, -461, -529, -608, -667], "its nearest atoms in r²SCAN, Å": {"at the start": ["4 Ag at 2.87", "2 Ag at 2.90", "4 Ag at 2.94", "1 Ag at 2.96"], "at the top": ["4 Ag at 2.74", "4 Ag at 3.09"]}, "the whole defect's resistivity, µΩ·cm per at.%": {"by our script, with Ziman's formula, along the jump": {"at the start": 12.7, "at the middle image": 6.14}, "at the start, as a mean over directions": {"by that formula": 13.8, "by the program's own solver, in r²SCAN": 12.6}}}, "series": ["The electrons' wind on dissolved Hf in conductors for wiring", "The electrons' wind on atoms that jump 2.90 Å into a vacancy of Ag"], "structures, in r²SCAN": {"crystal": {"primitive vectors, Å": [[0.0, 2.0523, 2.0523], [2.0523, 0.0, 2.0523], [2.0523, 2.0523, 0.0]], "atoms, Å": ["Ag 0 0 0"], "supercell, in primitive vectors": [[4, 0, 0], [0, 4, 0], [0, 0, 4]]}, "the jump's two sites, Å": [[0.0, 0.0, 0.0], [0.0, 2.0523, 2.0523]], "the atom and its nearest at the start, from its first site": ["Hf -0.001 0.06 0.063", "Ag -2.06 0.026 2.062", "Ag -2.059 2.062 0.026", "Ag 2.062 2.058 0.028", "Ag 2.06 0.025 2.062", "Ag 0.001 -2.035 2.066", "Ag -0.001 2.064 -2.034", "Ag -2.051 -2.046 0.005", "Ag 2.05 -2.045 0.006", "Ag -2.049 0.004 -2.048", "Ag 2.051 0.007 -2.047", "Ag 0.001 -2.03 -2.032", "Ag 0 0.039 4.056", "Ag 0.003 4.054 0.039", "Ag -4.111 -0.001 -0.001", "Ag 4.113 0.002 0.002", "Ag -0.004 -4.101 0.008", "Ag 0 0.009 -4.102"], "the atom and its nearest at the top, from its first site": ["Hf 0 1.026 1.026", "Ag 2.28 2.096 -0.042", "Ag 2.278 -0.045 2.097", "Ag -2.28 -0.044 2.094", "Ag -2.279 2.097 -0.045", "Ag -0.005 -1.911 1.988", "Ag 0.005 3.964 0.064", "Ag -0.002 1.989 -1.915", "Ag 0.002 0.063 3.967", "Ag -2.013 2.029 4.018", "Ag 2.013 0.023 -1.966", "Ag -2.014 4.019 2.03", "Ag 2.014 -1.967 0.023", "Ag -2.016 -1.968 0.02", "Ag 2.016 4.02 2.032", "Ag -2.017 0.023 -1.97", "Ag 2.017 2.029 4.023", "Ag -0.001 -2.01 -2.011", "Ag 0.001 4.062 4.064"]}, "run_times": ["r²SCAN relaxation of the perfect crystal (1 atoms): 7 s on 8 vCPUs (AMD EPYC).", "r²SCAN relaxations and nudged elastic band in the DFT code (63 atoms): 4,380 s on 16 vCPUs (Intel Xeon Platinum 8488C).", "r²SCAN single points along a jump, with their models in local orbitals, in the DFT code (63 atoms): 1,302 s on 16 vCPUs (Intel Xeon 6975P-C).", "PBEsol stresses of the perfect crystal, for its volume, in the DFT code (1 atoms): 8 s on 8 vCPUs (AMD EPYC).", "PBEsol single points along a jump, with their models in local orbitals, in the DFT code (63 atoms): 918 s on 16 vCPUs (Intel Xeon 6975P-C).", "RPBE stresses of the perfect crystal, for its volume, in the DFT code (1 atoms): 8 s on 8 vCPUs (AMD EPYC).", "RPBE single points along a jump, with their models in local orbitals, in the DFT code (63 atoms): 2,088 s on 16 vCPUs (Intel Xeon Platinum 8124M).", "LAK stresses of the perfect crystal, for its volume, in the DFT code (1 atoms): 7 s on 8 vCPUs (AMD EPYC).", "LAK single points along a jump, with their models in local orbitals, in the DFT code (63 atoms): 1,820 s on 16 vCPUs (AMD EPYC 9755).", "r²SCAN residual resistivity in the DFT code (63 atoms): 306 s on 16 vCPUs (AMD EPYC 9755)."]}